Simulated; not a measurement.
{"formula": "GaN", "space_group": "F-43m", "property": "a calculation that gave no result", "of": {"calculation": "a search for hops in a learned potential", "settings": {"ion": "N", "by": "interstitial"}}, "method": {"name": "a search for hops in a learned potential, for the crystal as relaxed in r²SCAN", "program": "UPET 0.3.1, and the DFT code"}, "notes": ["The remaining notes are on the crystal's structure and ground state.", "The gap in r²SCAN is typically 20 to 30% too narrow, by our tests."], "structure": {"cell": {"a": 4.498}, "sites": [["Ga", "4a", 0, 0, 0], ["N", "4c", 0.25, 0.25, 0.25]], "relaxed_in": "r²SCAN", "starting_structure": "a calculated one from the Open Quantum Materials Database"}, "ground_state": {"method": "r²SCAN", "program": "dft", "energy_above_hull_meV_per_atom": 7, "magnetic_order": "none"}, "notes_on_the_results": {"notes": ["No barrier is given for interstitial N, since the search in the learned potential failed to reach the saddle of a hop that may decide the barrier, and a second search, in PET-OMat, gave no sound path either. So DFT had no sound path to calculate. The search ran in the learned potential PET-MAD, in a supercell of 54 atoms that repeats every 9.5 Å, with the crystal's lattice held. The interstitial and its saddles were then relaxed again in a cell of 324 atoms (16.5 Å), whose energies are given. The potential has no notion of charge. The interstitial is at (0.25, 0.25, 0.39), with 2 Ga at 1.90 Å and 1 N at 1.27 Å. Energies are counted from the interstitial's lowest form. The lowest hops are one of 0.64 Å along ⟨100⟩, with its saddle at 0.82 eV; one of 3.24 Å, at 2.14 eV; one of 3.66 Å, at 2.15 eV; another of 3.66 Å, at 2.15 eV; one of 2.77 Å, at 2.15 eV. Of 24 candidate hops, 11 were followed to a saddle. As the potential relaxes them, without DFT, the hops that it followed to a saddle cross the crystal in all three directions at 2.14 eV, which is at best an upper limit. That figure doesn't count as a value. Halfway along, and roughly relaxed by the potential in the smaller cell, one hop whose saddle wasn't reached lies at 1.94 eV. The search broke down there, so that is no result. Its band had its highest image at 1.74 eV when given up, which is no result either. The search was then repeated with PET-OMat as the potential. As the potential relaxes them, without DFT, the hops that it followed to a saddle cross the crystal in all three directions at 2.10 eV, which is at best an upper limit. That figure doesn't count as a value. Halfway along, and roughly relaxed by the potential in the smaller cell, one hop whose saddle wasn't reached lies at 1.86 eV (though its saddle is probably over 2.02). The search broke down there, so that is no result. Its band had its highest image at 2.65 eV when given up, which is no result either. Every barrier, place, length and energy here, but the perfect crystal's, comes from structures that the learned potential relaxed and DFT didn't. Fixed settings of the search for hops, unless a run says otherwise: BFGS relaxes the defect's forms to 0.015 eV/Å or for 150 steps, whichever comes first. Each hop is first relaxed halfway along, in up to 5 of the roomiest ways past the atoms in between. Only hops that may bear on a barrier, and a few more, get a band, by one of those ways. Another way gets one only if its middle lies below that band's top, so a lower way can be missed. A band starts with 5 to 9 images between its ends, and has springs of 1 eV/Å² and the improved tangent. FIRE moves it to 0.3 eV/Å or for 25 steps, and then, with its top image climbing and looser limits for the others, to 0.04 eV/Å or for 80 steps. A band that passes a resting place is split there. A top image that hasn't settled is then moved on its own, by BFGS. A hop is given up if its ends relax to other places, if over 0.12 eV/Å is left on its top image, or if an atom jumps over 2.2 Å between images. In a larger cell BFGS relaxes each form and saddle to 0.01 eV/Å or for 110 steps, with a saddle kept from moving along its band. Any band still running 120 minutes into the search is stopped, and so is any relaxation at 180 minutes. Within one search, any second potential only recalculates the energies, with no atom moved, and its figures aren't given here.", "The remaining notes are on the crystal's structure and ground state.", "The crystal lies 7 meV per atom above another structure of this formula, one from the Materials Project in space group P6_3mc."]}, "run_times": {"this_calculation": ["The learned potential PET-MAD, relaxations and nudged elastic bands for an interstitial's hops, then single points of the smaller cell in PET-OMat (55 atoms, at least 11 paths, minima and saddles relaxed again with 325 atoms): 42 min on 16 vCPUs (AMD EPYC).", "The learned potential PET-OMat, relaxations and nudged elastic bands for an interstitial's hops, then single points of the smaller cell in PET-MAD (55 atoms, at least 14 paths, minima and saddles relaxed again with 325 atoms): 31 min on 16 vCPUs (AMD EPYC).", "Together these used 19 vCPU-hours."]}}